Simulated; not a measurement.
{"formula": "Li4CrTi3S8", "space_group": "Cm", "property": "effective masses", "method": {"name": "r²SCAN without spin–orbit coupling or phonons, as the bare bands' conductivity masses, averaged over each edge's carriers at 300 K", "program": "The DFT code and BoltzTraP2 26.3.1", "known_error": "We have no test on magnets, whose masses depend strongly on the functional."}, "notes": ["A carrier's mass is the harmonic mean over directions.", "The distance to the next band is the least at one k-point, among the states within 0.1 eV of the edge.", "The moments are held in their order, which a real crystal may have lost at 300 K. Another order, even of nearly the same energy, can halve or double a heavy mass.", "Values are capped at 50 mₑ. A heavier mass is only rough, and the interpolation's noise can make it far too light.", "The calculated cell is nearly 8 copies of a smaller one. That folds the bands, so the next band can be the same one, brought from another wavevector.", "The remaining notes are on the crystal's structure and ground state.", "r²SCAN can choose the wrong magnetic order, or give one to a crystal that really has none."], "caution": "Some of these results are doubtful; see the notes after them.", "values": {"electron_mass_mₑ": 1.2, "electron_masses_by_direction_mₑ": {"along b": 0.6, "at 5° from c": 1.3, "at 5° from the normal to the bc plane": 14}, "electron_density_of_states_mass_mₑ": 1.7, "effective_density_of_conduction_states_at_300_K_per_cm3": 5.8e+19, "distance_to_the_next_conduction_band_of_its_spin_eV": 0.11, "hole_mass_mₑ": 2.2, "hole_masses_by_direction_mₑ": {"along b": 1.2, "along c": 1.9, "normal to the bc plane": "over 50"}, "hole_density_of_states_mass_mₑ": 3.2, "effective_density_of_valence_states_at_300_K_per_cm3": 1.4e+20, "distance_to_the_next_valence_band_of_its_spin_eV": 0.03}, "structure": {"cell": {"a": 12.137, "b": 7.008, "c": 7.302, "beta": 123.7}, "sites": [["Li", "2a", 0, 0, 0], ["Li", "2a", 0.4832, 0, 0.979], ["Li", "4b", 0.2336, 0.2322, 0.0003], ["Cr", "2a", 0.9883, 0, 0.4933], ["Ti", "2a", 0.499, 0, 0.4952], ["Ti", "4b", 0.2309, 0.271, 0.4956], ["S", "2a", 0.2272, 0, 0.7205], ["S", "2a", 0.2471, 0, 0.2767], ["S", "2a", 0.7384, 0, 0.7508], ["S", "2a", 0.745, 0, 0.2574], ["S", "4b", 0.4812, 0.2559, 0.7209], ["S", "4b", 0.4903, 0.2535, 0.2573]], "relaxed_in": "r²SCAN", "starting_structure": "a calculated one, made by putting other elements into a structure from the Materials Project or the Crystallography Open Database and relaxing it with the learned potential PET-OMat"}, "ground_state": {"method": "r²SCAN", "program": "dft", "energy_above_hull_meV_per_atom": 18, "magnetic_order": "antiferromagnetic"}, "notes_on_the_results": {"notes": ["Holes: 1.23 mₑ along b, 1.86 along c and over 78 normal to the bc plane, with a harmonic mean of 2.20. Their density-of-states mass, with all bands and valleys, is 3.21 mₑ. At the edge's own wavevector, the next band of its spin lies 0.28 eV lower. Among the states within 0.1 eV of the edge, that vertical distance falls to about 0.03 eV.", "The gap of these bands, 0.18 eV, is well under HSE06's, 1.29, but HSE06 can overstate the gaps of such compounds, so either may be the nearer.", "The real crystal may be a metal, without these band edges.", "The remaining notes are on the crystal's structure and ground state.", "The crystal's structure is within 0.1 Å of space group R3m.", "The crystal's relaxation began in space group R-3m with 16 atoms in the primitive cell, and didn't keep that symmetry.", "Against the structure on which the magnetic orders were first compared, the lowest one's relaxation strains the crystal by up to 1.0% and shifts atoms by up to 0.17 Å.", "Calculated moments can open a gap as narrow as this crystal's in one that is really a metal, as r²SCAN's do in TaSe₂, though a real gap may also be wider."]}, "run_times": {"this_property": ["r²SCAN single point with band energies, 5 runs (32 atoms, 72 k-points, spin-polarised): from 93 s (bands at 33 k-points) to 6.5 min (bands at 320 k-points) on 16 vCPUs, summing to 17 min.", "BoltzTraP2, band interpolation and Boltzmann transport (32 atoms, 14 bands, 487 irreducible k-points): 6 s on 4 vCPUs (AMD EPYC).", "Together these used 4.4 vCPU-hours."]}}